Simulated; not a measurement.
{"formula": "In2Se3", "space_group": "P6_1", "property": "a calculation that gave no result", "of": {"calculation": "a search for hops in a learned potential", "settings": {"ion": "Se", "by": "interstitial"}}, "method": {"name": "a search for hops in a learned potential, for the crystal as relaxed in r²SCAN+rVV10", "program": "UPET 0.3.1, and the DFT code"}, "notes": ["The remaining notes are on the crystal's structure and ground state.", "The gap in r²SCAN+rVV10 is typically 20 to 30% too narrow, by our tests."], "structure": {"cell": {"a": 7.192, "c": 19.346}, "sites": [["In", "6a", 0.0096, 0.3109, 0], ["In", "6a", 0.0167, 0.6717, 0.1389], ["Se", "6a", 0.0305, 0.6643, 0.3514], ["Se", "6a", 0.0418, 0.6946, 0.0029], ["Se", "6a", 0.0748, 0.346, 0.1462]], "relaxed_in": "r²SCAN+rVV10", "starting_structure": "a measured one from the Crystallography Open Database"}, "ground_state": {"method": "r²SCAN+rVV10", "program": "dft", "energy_above_hull_meV_per_atom": 0, "magnetic_order": "none"}, "notes_on_the_results": {"notes": ["No barrier is given for interstitial Se, since the learned potential PET-MAD lets the extra Se bond to another, as a neutral atom would and an ion wouldn't, so it may have missed the ion's own hops. So DFT had no sound path to calculate. The search ran in the learned potential PET-MAD, in a supercell of 90 atoms that repeats every 12.5 Å, with the crystal's lattice held. The interstitial and its saddles were then relaxed again in a cell of 270 atoms (21.6 Å), whose energies are given. The potential has no notion of charge. The interstitial can rest in several forms. Form A is a pair of Se atoms 2.35 Å apart that share one Se1 site. Form B, which is 0.06 eV higher, is a pair of Se atoms 2.52 Å apart that share one Se3 site. Form C, which is 0.11 eV higher, is at (0.12, 0.49, 0.22), with 1 In at 2.53 Å and 1 Se at 2.35 Å. Form D, which is 0.28 eV higher, is a pair of Se atoms 2.38 Å apart that share one Se1 site. Form E is 0.32 eV higher, F is 0.56 eV higher and G is 0.71 eV higher. Energies are counted from the interstitial's lowest form. The interstitial's lowest hops are one from form B to form B, in which 3 atoms move together, by 1.80, 1.70 and 0.89 Å, with its saddle at 0.32 eV; one from form A to form A, in which 3 atoms move together, by 1.94, 1.48 and 0.93 Å, at 0.37 eV; one from form B to form C, in which 3 atoms move together, by 2.26, 1.63 and 0.89 Å, at 0.44 eV; one from form B to form C, in which 2 atoms move together, by 1.54 and 0.89 Å, at 0.46 eV; one from form C to form D, in which 2 atoms move together, by 1.92 and 1.15 Å, at 0.52 eV. Of 53 candidate hops, 13 were followed to a saddle, and 6 of those proved to be several hops in a row. The search dropped 6 of the 53 beforehand, for lying over about 5 eV halfway or for sliding to another resting place. As the potential relaxes them, without DFT, the hops that it followed to a saddle cross the crystal along c at 0.32 eV. That figure doesn't count as a value. Every barrier, place, length and energy here, but the perfect crystal's, comes from structures that the learned potential relaxed and DFT didn't. In the supercell the potential has 0.28 eV for the saddle that limits its own easiest path, and on the same structures, with no atom moved, a second potential, PET-OMat, has 0.30 eV."]}, "run_times": {"this_calculation": ["The learned potential PET-MAD, relaxations and nudged elastic bands for an interstitial's hops, then single points of the smaller cell in PET-OMat (91 atoms, at least 13 paths, minima and saddles relaxed again with 271 atoms): 2.8 h on 16 vCPUs (AMD EPYC)."]}}